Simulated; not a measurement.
{"formula": "Li2SmTmSe4", "space_group": "P2/m", "property": "Bader charges", "method": {"name": "r²SCAN, with Bader's analysis of the density", "program": "our DFT code", "known_error": "In our tests on ten compounds of lanthanides with 4f in the core, our DFT code's charge on the lanthanide was 0.03 to 0.08 e higher than VASP's, and no other element's differed by more."}, "notes": ["A Bader charge is not an oxidation state: in a salt it's usually smaller, and in an alloy it also counts how the atoms share the space.", "Our own script averages the atoms' charges, and gives any maximum of the density on a bond between two like atoms of a non-metal or metalloid to those atoms.", "The remaining notes are on the crystal's structure and ground state.", "Sm and Tm are calculated as trivalent, with their 4f electrons held in the core, so those moments and levels are left out. Their PAW files are pslibrary's, regenerated with an added f projector that was set by agreement with VASP.", "Sm's empty 4f level may really lie below the conduction band, and narrow the gap. Tm's empty 4f level may really lie below the conduction band, and narrow the gap.", "The gap in r²SCAN is typically 20 to 30% too narrow, by our tests."], "structure": {"cell": {"a": 6.906, "b": 4.072, "c": 7.058, "beta": 109.9}, "sites": [["Li", "1a", 0, 0, 0], ["Li", "1f", 0, 0.5, 0.5], ["Sm", "1e", 0.5, 0.5, 0], ["Tm", "1g", 0.5, 0, 0.5], ["Se", "2m", 0.2462, 0, 0.7408], ["Se", "2n", 0.2501, 0.5, 0.2576]], "relaxed_in": "r²SCAN", "starting_structure": "a calculated one from the Alexandria database"}, "values": {"mean_charges_e": {"Li": 0.91, "Sm": 1.86, "Tm": 1.91, "Se": -1.4}, "mean_basin_volumes_Å3": {"Li": 4.1, "Sm": 18.0, "Tm": 15.1, "Se": 36.3}}, "ground_state": {"method": "r²SCAN", "program": "our DFT code", "energy_above_hull_meV_per_atom": 5, "magnetic_order_without_4f_moments": "none"}, "run_times": {"this_property": ["Our DFT code, r²SCAN single point with Bader charges (8 atoms, 224 k-points): 29 s on 4 vCPUs (Intel Xeon)."]}}